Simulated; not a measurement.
{"formula": "Rb4Pa3PuS12", "space_group": "Im-3m", "property": "magnetic ground state among collinear orders", "method": {"name": "r²SCAN+rVV10", "program": "dft", "known_error": "On compounds of Ce, Yb and the actinides in our tests, it told rightly whether a magnet has a net moment or is an antiferromagnet in 29 of 41, and gave moments to 30 of 43 that have no magnetic order."}, "notes": ["The moments are spins alone, and a site's is that within a sphere whose radius is about 0.4 of its atom's shortest bond.", "A label such as S2 counts that element's sites, in the structure's order.", "The values with spin–orbit coupling rest on a further run, with no atom moved and the spins started along c. All the others leave it out. A small change in an actinide's spin doesn't show that the coupling matters little.", "Few compounds of Pa have been made, so a missing competing phase is likelier than usual.", "A partly filled 5f shell has several states in r²SCAN, and a calculation can end in one that is up to 0.1 eV per atom above the lowest, with another gap and another ranking of the magnetic orders.", "The moments on plutonium are the spins alone, without the orbital moment, which opposes the spin and is usually as large or larger. The real moments on plutonium, and their order, may be quite different, or they may vanish.", "r²SCAN puts the filled 5f levels of plutonium too high and the empty ones too low, so the real gap may be much wider than r²SCAN's."], "caution": "Some of these results are doubtful; see the notes after them.", "structure": {"cell": {"a": 10.433}, "sites": [["Rb", "8c", 0.25, 0.25, 0.25], ["Pa", "6b", 0, 0.5, 0.5], ["Pu", "2a", 0, 0, 0], ["S", "12d", 0.25, 0, 0.5], ["S", "12e", 0.2491, 0, 0]], "relaxed_in": "r²SCAN+rVV10", "starting_structure": "a calculated one from the Alexandria database"}, "values": {"magnetic_order": "antiferromagnetic", "kind_of_order_is_decided_in_this_method": true, "net_moment_μB_per_formula_unit": 0.0, "site_moments_μB": {"Pu": [3.47, -3.47], "S2": [0.08, -0.08]}, "with_spin_orbit": {"sizes_of_spin_moments_μB": {"Pu": 3.21}}, "without_it_on_the_same_k_points": {"sizes_of_spin_moments_μB": {"Pu": 3.47}}, "list_of_orders": [{"order": "the ground state's order (spins opposed in half of the Pu–Pu pairs at 9.03 Å)", "energy_meV_per_magnetic_atom": -8.3}, {"order": "parallel spins", "energy_meV_per_magnetic_atom": 0}, {"order": "spins opposed in all of the Pu–Pu pairs at 9.03 Å", "energy_meV_per_magnetic_atom": 0.4}]}, "ground_state": {"method": "r²SCAN+rVV10", "program": "dft", "energy_above_hull_meV_per_atom": 56}, "notes_on_the_results": {"notes": ["By their coarse meshes of k-points, the list's energies can be several meV off.", "Spins are opposed in half of the Pu–Pu pairs at 9.03 Å and in 2/3 at 10.43 Å. The spins form alternating (110) layers, 7.4 Å apart. With its spins parallel, the net moment is 3.00 μB per formula unit, which counts the spin outside the spheres too.", "This is the lowest state found from three collinear starts. The list's distances and energies, per Pu, are from rougher runs with fewer k-points, on the structure relaxed from parallel spins. With the full k-points, and relaxed only where that promised a gain, this state lies 9.8 meV per Pu below parallel spins. Relaxing this order promised next to no gain, so its structure is the one to which the parallel start relaxed.", "The ground state's band edges weren't searched for again with spin–orbit coupling, so its gap with that may be too wide."]}}